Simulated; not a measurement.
{"formula": "Ba3Pt2Sb4", "space_group": "C2/m", "property": "plasma frequency and Fermi velocity", "method": {"name": "r²SCAN+rVV10", "program": "The DFT code and BoltzTraP2 26.3.1", "known_error": "In our tests on 28 metals, its plasma frequencies missed the measured ones by 13% in the median and were mostly too high, most of all in the magnets Fe and FeSn, at 1.7 and 2.6 times the measured."}, "notes": ["BoltzTraP2 interpolated the bands from 4531 irreducible k-points. The sums over the Fermi surface are at 300 K, without spin–orbit coupling. The plasma frequency is Drude's, unscreened. All electrons are taken to have one mean free path λ, which isn't calculated. Correlations that make electrons heavier are left out."], "caution": "The crystal's structure or ground state is in some doubt; see the notes after the results.", "structure": {"cell": {"a": 12.621, "b": 4.75, "c": 9.401, "beta": 97.23}, "sites": [["Ba", "2a", 0, 0, 0], ["Ba", "4i", 0.3357, 0, 0.3398], ["Pt", "4i", 0.3835, 0, 0.7019], ["Sb", "4i", 0.0524, 0, 0.3684], ["Sb", "4i", 0.2945, 0, 0.9361]], "relaxed_in": "r²SCAN+rVV10", "starting_structure": "a calculated one from the Alexandria database"}, "values": {"plasma_frequency_eV": 1.82, "rms_fermi_velocity_1e5_m_per_s": 3.82, "resistivity_times_mean_free_path_1e-16_ohm_m2": 61.5, "lowest_plasma_frequency_eV": 1.29, "highest_plasma_frequency_eV": 2.24, "resistivity_times_mean_free_path_along_best_axis_1e-16_ohm_m2": 44.2, "resistivity_times_mean_free_path_along_worst_axis_1e-16_ohm_m2": 97.5}, "ground_state": {"method": "r²SCAN+rVV10", "program": "dft", "energy_above_hull_meV_per_atom": 23, "magnetic_order": "none"}, "notes_on_the_results": {"notes": ["The plasma frequency is 2.24 eV along b, 1.80 at 12° from [10−1] and 1.29 at 5° from [101], with a root mean square of 1.82. On their own k-mesh, these sums have 0.27 states per eV and atom at the Fermi level.", "The resistivity times λ is 44.2 × 10⁻¹⁶ Ω m² along b, 62.9 at 22° from [10−1] and 97.5 at 5° from [101], with a harmonic mean of 61.5.", "The remaining notes are on the crystal's structure and ground state.", "Started from a learned potential's guess instead, DFT relaxes the crystal into another form, with space group C2/m and 31.20 Å³ per atom, which is 4 meV per atom lower."]}, "run_times": {"this_property": ["r²SCAN+rVV10 single point with band energies, 11 runs (9 atoms, 192 k-points): from 15 s (bands at 85 k-points) to 52 s (bands at 1,640 k-points) on 16 vCPUs (AMD EPYC), summing to 5.9 min.", "BoltzTraP2, band interpolation and Boltzmann transport, 4 runs (9 atoms, 3 bands): from 3 s (85 irreducible k-points) to 10 s (1,640 irreducible k-points) on 4 vCPUs (AMD EPYC), summing to 19 s.", "BoltzTraP2, band interpolation and Boltzmann transport (9 atoms, 3 bands, 4,531 irreducible k-points): 48 s on 32 vCPUs (AMD EPYC).", "Together these used 2.0 vCPU-hours."]}}